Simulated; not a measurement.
{"material": "amorphous SiO₂/largely crystalline HfO₂ with an oxide layer of 75% V and 25% Dy", "family": "dipole layers between amorphous silica and largely crystalline hafnia", "design": {"dopant": "V", "codopant": "Dy", "share": 25}, "added_cations_1e14_per_cm2": {"Dy": 1.81, "V": 5.44}, "method": "Learned potentials made this structure. NEP89 quenched the two films, and PET-MAD relaxed them, and then, with every mass set to 25 u, melted the middle of the stack at 5000 K, held it at 3200 K for 4.5 ps, cooled it to 1400 K in 9 ps and then to 100 K, and relaxed it. r²SCAN in our DFT code at 500 eV (PAW, Γ point, dipole correction) then relaxed it for up to 12 steps, towards 0.12 eV/Å. Atoms tagged 0 stayed where the potentials put them, and those tagged 2 moved as one body. The undoped stacks' and crystalline oxides' values were calculated beforehand in our DFT code, with the same PAW files. A threshold shift is the vacuum step of a blank, which is the same stack with a layer of HfO₂, less this stack's. The learned potential is poor for open 4f shells, so it melted Y in place of Dy, and only the DFT relaxation tells the two apart. There Dy is trivalent, with its 4f electrons held in the core, so their levels are left out of the gap.", "check_against_measurements": "This method missed its check: for six elements, differences between mean shifts were 0.32 V off, where 0.25 was allowed and predicting no change gives 0.44. That supports a large change's direction, and not its size. The other quantities are unchecked. Measured with Dy alone, in other stacks: about −0.25 V from a 1 nm cap, of which an unknown share reached the interface (Van Elshocht et al., Journal of Vacuum Science and Technology B 27, 209, 2009). No measured shift was compared for V.", "limits": "There is no silicon channel, gate metal or fixed charge, and the layer was put at the interface by hand. The potentials have no explicit long-range electrostatics. PET-MAD's energies favour large dipoles more than r²SCAN's do, so it probably exaggerates differences between layers. The slab's free faces can set its gap. The melt's height is fixed by an assumed volume for each oxide, which the added thickness mostly repeats.", "note": "This is one small glass. Its step scatters from glass to glass by 0.6 to 1.2 V, depending on the layer, so only the mean of many is a prediction. A state's shares are as our DFT code divides it among the atoms, and another division would give other shares.", "caution": "Some of these results are doubtful; see the notes after them.", "zero_of_the_shifts": "The blank only adds HfO₂ to HfO₂, which should shift nothing, yet its vacuum step lies 0.26 ± 0.05 V from that of the stack with no layer, for an unknown cause. So the zero of these shifts is unsure by about that much, and those from the blank were mostly more negative than the measured ones. This layer's mean shift is negative from the blank and positive from the stack with no layer, so the calculation doesn't show which way it moves a threshold.", "threshold_shift_of_all_cells_V": {"mean": -0.246, "standard_error": 0.07, "cells": 124, "mean_from_the_stack_with_no_layer": 0.017}, "r2SCAN": {"vacuum_step_hafnia_less_silica_eV": -1.936, "slab_gap_eV": 1.846, "highest_filled_state_shares": {"O": 0.94, "Si": 0.0, "Hf": 0.06, "Dy": 0.0, "V": 0.0}, "lowest_empty_state_shares": {"O": 0.24, "Si": 0.01, "Hf": 0.01, "Dy": 0.01, "V": 0.74}, "threshold_shift_V": 0.075, "largest_force_left_eV_per_angstrom": 0.079, "dopants": {"Dy": {"effective_coordination_number": 6.07, "oxygen_bond_angstrom": 2.301, "share_of_its_oxygens_on_Si": 0.38, "share_of_its_oxygens_on_Hf": 0.31}, "V": {"effective_coordination_number": 3.86, "oxygen_bond_angstrom": 1.729, "share_of_its_oxygens_on_Si": 0.09, "share_of_its_oxygens_on_Hf": 0.41}}, "Si_O_Si_bridges": 44, "oxygens_on_one_Si": 8, "O_O_bonds": 0}, "structure_from_the_learned_potentials": {"cell_angstrom": [10.5, 10.5, 30.0], "elements": "O O O O Si O Si O O O O O Si O O Si Si Si O Si Si O O O Si O Si O O Si O O O Si O O O O O Si Si O O Si O O O O O Si Si O O O O O O Si Si O Si O O O Si Si O O Si O O Si O Hf Hf O O O O O O O O O O O O Hf O O Hf Hf O O O Hf Hf O O Hf O Hf Hf O Hf Hf Hf Hf O O Hf O Hf O O O O O O O O O O Hf O O O O Hf Hf Hf Hf O O O O Hf O Hf O O Hf O O O Dy O O O O V Dy V V V O O O O V O O O O O V O O O O", "tags": "01001111001000010100011011110001001000001110110010001011111100011010110121211222221112211222122211121112112111222212111121112122211212222221211111111111111111111111111111", "positions_angstrom": [[7.958, 3.794, 7.733], [6.146, 8.657, 10.172], [5.118, 6.359, 5.433], [9.864, 5.05, 6.182], [2.924, 9.619, 9.674], [1.027, 2.879, 9.998], [3.4, 4.13, 10.938], [7.122, 10.124, 12.14], [9.252, 0.925, 7.885], [0.346, 1.408, 5.752], [4.839, 4.54, 11.546], [6.62, 9.999, 7.747], [1.799, 3.466, 8.696], [5.679, 4.941, 7.522], [5.818, 0.955, 5.574], [0.78, 9.198, 13.699], [1.825, 1.175, 6.429], [6.118, 8.905, 11.78], [1.164, 7.209, 6.64], [4.845, 2.131, 6.125], [5.746, 4.946, 5.889], [6.48, 3.69, 9.771], [6.384, 2.308, 11.875], [1.703, 10.051, 6.435], [1.87, 1.854, 10.972], [4.76, 9.482, 12.453], [7.868, 6.436, 12.056], [7.008, 8.638, 14.861], [5.318, 7.782, 7.763], [0.31, 5.913, 7.214], [3.46, 8.271, 6.088], [3.116, 2.667, 11.585], [8.858, 8.914, 8.914], [5.643, 9.071, 8.696], [2.956, 8.526, 10.852], [2.117, 8.838, 8.514], [7.311, 4.863, 5.425], [4.976, 3.59, 5.373], [1.847, 2.175, 7.717], [2.095, 8.552, 6.915], [9.498, 7.499, 9.558], [10.194, 9.829, 12.717], [7.609, 0.787, 9.919], [9.296, 1.217, 6.255], [6.8, 5.161, 14.969], [3.268, 3.913, 9.31], [4.357, 10.012, 9.014], [9.771, 6.56, 8.24], [7.339, 4.889, 11.975], [6.4, 3.652, 8.206], [5.002, 7.804, 6.163], [8.697, 2.614, 5.679], [8.368, 6.868, 10.563], [8.28, 0.032, 5.706], [10.082, 0.238, 10.288], [6.538, 7.436, 12.415], [2.345, 5.265, 11.368], [8.893, 0.043, 9.189], [7.399, 1.093, 11.515], [2.288, 9.772, 13.559], [6.719, 10.214, 6.11], [3.318, 1.574, 5.851], [5.481, 2.404, 7.635], [0.905, 1.517, 12.206], [10.096, 0.669, 11.847], [8.514, 4.124, 6.237], [2.33, 0.523, 10.191], [6.064, 8.851, 5.485], [6.29, 3.854, 11.344], [0.868, 7.61, 13.368], [1.253, 4.799, 7.947], [3.69, 8.93, 13.542], [6.249, 2.409, 22.803], [0.816, 7.721, 19.365], [7.714, 2.406, 24.196], [9.289, 5.039, 16.094], [10.146, 4.046, 20.916], [0.996, 5.909, 22.806], [0.996, 9.414, 22.803], [0.999, 2.412, 22.813], [8.972, 9.422, 22.606], [3.76, 7.663, 24.562], [7.244, 9.194, 18.828], [9.516, 2.046, 18.656], [2.272, 0.744, 20.736], [6.566, 4.154, 24.625], [3.723, 9.423, 22.607], [0.823, 0.647, 19.29], [6.032, 7.637, 16.967], [3.758, 4.161, 24.573], [5.136, 7.657, 23.097], [7.718, 5.906, 24.195], [10.017, 7.669, 20.964], [1.321, 7.662, 24.615], [8.974, 2.41, 22.614], [5.13, 0.659, 23.095], [5.926, 7.76, 19.091], [5.024, 5.86, 19.041], [4.076, 5.551, 16.077], [10.38, 0.662, 23.098], [4.72, 0.689, 20.953], [8.444, 9.269, 20.416], [3.599, 5.943, 20.513], [6.571, 7.657, 24.621], [1.875, 7.118, 11.671], [5.89, 3.993, 19.156], [7.718, 9.411, 24.192], [3.476, 2.362, 20.491], [10.128, 0.821, 20.925], [7.101, 4.802, 17.677], [2.468, 5.909, 24.192], [6.246, 9.408, 22.807], [2.467, 2.41, 24.2], [9.006, 4.161, 24.569], [4.362, 8.976, 15.016], [1.314, 0.659, 24.624], [0.353, 7.527, 10.45], [7.504, 7.271, 20.386], [2.235, 5.823, 18.616], [0.569, 0.293, 17.204], [9.005, 0.658, 24.57], [8.745, 8.113, 16.674], [4.914, 4.138, 20.994], [8.802, 5.766, 20.555], [6.563, 0.659, 24.621], [1.659, 2.491, 18.972], [3.756, 0.662, 24.569], [1.318, 4.163, 24.627], [10.383, 7.662, 23.093], [8.536, 2.169, 20.576], [3.498, 9.547, 20.506], [10.382, 4.159, 23.101], [7.608, 4.086, 20.359], [8.973, 5.912, 22.609], [9.01, 7.663, 24.562], [3.726, 5.907, 22.609], [2.467, 9.414, 24.19], [3.723, 2.414, 22.615], [5.13, 4.156, 23.1], [10.14, 5.888, 19.066], [6.247, 5.905, 22.81], [0.984, 4.284, 19.385], [4.861, 7.746, 20.918], [0.047, 9.213, 15.139], [8.0, 2.65, 16.153], [5.359, 6.854, 14.777], [9.903, 9.411, 19.015], [3.543, 7.331, 13.263], [4.494, 9.172, 18.736], [5.886, 10.27, 16.692], [10.209, 9.392, 16.919], [9.974, 6.851, 15.072], [7.745, 4.455, 16.152], [7.161, 8.93, 16.452], [8.207, 1.638, 17.532], [4.421, 2.792, 18.821], [8.439, 0.04, 16.892], [8.801, 1.552, 12.186], [3.179, 7.888, 16.926], [4.281, 9.575, 16.847], [7.582, 0.536, 20.813], [1.451, 5.997, 15.811], [6.997, 2.065, 18.616], [3.3, 0.292, 16.854], [0.634, 8.033, 17.322], [2.755, 6.272, 16.816], [1.917, 9.439, 19.19], [2.382, 4.289, 20.75], [8.874, 6.556, 13.272], [2.332, 7.505, 20.678]]}, "structure_after_r2SCAN": {"cell_angstrom": [10.5, 10.5, 30.0], "elements": "O O O O Si O Si O O O O O Si O O Si Si Si O Si Si O O O Si O Si O O Si O O O Si O O O O O Si Si O O Si O O O O O Si Si O O O O O O Si Si O Si O O O Si Si O O Si O O Si O Hf Hf O O O O O O O O O O O O Hf O O Hf Hf O O O Hf Hf O O Hf O Hf Hf O Hf Hf Hf Hf O O Hf O Hf O O O O O O O O O O Hf O O O O Hf Hf Hf Hf O O O O Hf O Hf O O Hf O O O Dy O O O O V Dy V V V O O O O V O O O O O V O O O O", "tags": "01001111001000010100011011110001001000001110110010001011111100011010110121211222221112211222122211121112112111222212111121112122211212222221211111111111111111111111111111", "positions_angstrom": [[7.958, 3.794, 7.733], [6.114, 8.639, 10.179], [5.118, 6.359, 5.433], [9.864, 5.05, 6.182], [2.93, 9.602, 9.676], [1.017, 2.865, 9.993], [3.386, 4.085, 10.934], [7.072, 10.072, 12.153], [9.252, 0.925, 7.885], [0.346, 1.408, 5.752], [4.818, 4.484, 11.564], [6.62, 9.999, 7.747], [1.799, 3.466, 8.696], [5.679, 4.941, 7.522], [5.818, 0.955, 5.574], [0.71, 9.019, 13.685], [1.825, 1.175, 6.429], [6.084, 8.84, 11.794], [1.164, 7.209, 6.64], [4.845, 2.131, 6.125], [5.746, 4.946, 5.889], [6.455, 3.651, 9.769], [6.37, 2.258, 11.876], [1.703, 10.051, 6.435], [1.838, 1.82, 10.967], [4.745, 9.372, 12.548], [7.832, 6.378, 12.021], [6.788, 8.378, 14.876], [5.318, 7.782, 7.763], [0.31, 5.913, 7.214], [3.46, 8.271, 6.088], [3.086, 2.63, 11.582], [8.858, 8.914, 8.914], [5.643, 9.071, 8.696], [2.983, 8.494, 10.843], [2.117, 8.838, 8.514], [7.311, 4.863, 5.425], [4.976, 3.59, 5.373], [1.847, 2.175, 7.717], [2.095, 8.552, 6.915], [9.487, 7.496, 9.55], [10.164, 9.759, 12.742], [7.609, 0.755, 9.938], [9.296, 1.217, 6.255], [6.673, 4.871, 14.966], [3.275, 3.884, 9.305], [4.357, 10.012, 9.014], [9.771, 6.56, 8.24], [7.325, 4.828, 11.944], [6.4, 3.652, 8.206], [5.002, 7.804, 6.163], [8.697, 2.614, 5.679], [8.37, 6.841, 10.553], [8.28, 0.032, 5.706], [10.075, 0.21, 10.306], [6.504, 7.356, 12.372], [2.311, 5.21, 11.327], [8.894, 0.039, 9.19], [7.381, 1.036, 11.534], [2.225, 9.594, 13.564], [6.719, 10.214, 6.11], [3.318, 1.574, 5.851], [5.481, 2.404, 7.635], [0.886, 1.469, 12.209], [10.082, 0.605, 11.873], [8.514, 4.124, 6.237], [2.312, 0.492, 10.196], [6.064, 8.851, 5.485], [6.267, 3.795, 11.337], [0.818, 7.448, 13.293], [1.253, 4.799, 7.947], [3.631, 8.758, 13.544], [6.019, 1.895, 22.745], [0.625, 7.211, 19.283], [7.484, 1.893, 24.138], [9.141, 4.859, 16.099], [9.937, 3.548, 20.862], [0.766, 5.396, 22.748], [0.766, 8.9, 22.745], [0.769, 1.899, 22.754], [8.742, 8.909, 22.547], [3.53, 7.149, 24.504], [7.101, 8.65, 18.722], [9.412, 1.713, 18.642], [2.083, 0.243, 20.719], [6.336, 3.641, 24.567], [3.493, 8.91, 22.548], [0.655, 0.161, 19.278], [5.864, 7.233, 16.896], [3.528, 3.647, 24.514], [4.906, 7.144, 23.038], [7.488, 5.392, 24.136], [9.811, 7.172, 20.889], [1.091, 7.148, 24.557], [8.744, 1.896, 22.555], [4.9, 0.146, 23.037], [5.739, 7.246, 19.026], [4.796, 5.372, 18.955], [3.976, 5.169, 15.993], [10.15, 0.148, 23.04], [4.523, 0.179, 20.899], [8.268, 8.788, 20.343], [3.382, 5.438, 20.445], [6.341, 7.143, 24.563], [1.874, 7.066, 11.606], [5.714, 3.534, 19.1], [7.489, 8.897, 24.134], [3.292, 1.869, 20.414], [9.908, 0.303, 20.869], [6.978, 4.472, 17.707], [2.238, 5.396, 24.134], [6.016, 8.895, 22.748], [2.237, 1.897, 24.142], [8.776, 3.647, 24.511], [4.201, 8.674, 15.059], [1.084, 0.146, 24.566], [0.349, 7.534, 10.423], [7.296, 6.773, 20.334], [2.034, 5.311, 18.521], [0.365, -0.077, 17.208], [8.775, 0.145, 24.512], [8.608, 7.822, 16.548], [4.701, 3.643, 20.922], [8.599, 5.274, 20.492], [6.333, 0.146, 24.563], [1.557, 1.98, 18.96], [3.526, 0.148, 24.51], [1.088, 3.65, 24.569], [10.153, 7.148, 23.035], [8.332, 1.695, 20.516], [3.305, 9.048, 20.464], [10.152, 3.645, 23.043], [7.391, 3.603, 20.345], [8.743, 5.398, 22.551], [8.78, 7.15, 24.504], [3.496, 5.393, 22.551], [2.237, 8.9, 24.132], [3.493, 1.9, 22.556], [4.9, 3.642, 23.042], [9.951, 5.386, 19.014], [6.017, 5.391, 22.752], [0.775, 3.751, 19.319], [4.651, 7.226, 20.86], [-0.022, 8.936, 15.123], [7.947, 2.389, 16.113], [5.215, 6.553, 14.734], [9.732, 8.932, 18.942], [3.501, 7.173, 13.188], [4.335, 8.685, 18.725], [5.696, 9.911, 16.77], [10.054, 8.985, 16.905], [9.971, 6.589, 15.009], [7.635, 4.199, 16.154], [6.968, 8.597, 16.476], [8.132, 1.332, 17.456], [4.297, 2.277, 18.766], [8.27, -0.272, 16.87], [8.779, 1.47, 12.23], [3.04, 7.448, 16.914], [4.103, 9.178, 16.876], [7.386, 0.043, 20.692], [1.381, 5.601, 15.675], [6.898, 1.668, 18.539], [3.086, -0.131, 16.933], [0.466, 7.577, 17.231], [2.634, 5.829, 16.746], [1.724, 8.942, 19.162], [2.158, 3.799, 20.687], [8.804, 6.463, 13.264], [2.105, 6.975, 20.615]]}, "notes_on_the_results": {"known_limit": "Where our DFT code holds a lanthanide's 4f shell in the core, it uses pslibrary's PAW files with an added f projector. That projector was set by agreement with VASP, so a repeat in VASP isn't wholly independent. "}, "run_times": ["melt and quench of 2 cells with the learned potential PET-MAD, 64 runs (170 atoms): 2,067 to 5,485 s each on 4 vCPUs (AMD EPYC, Intel Xeon).", "r²SCAN relaxation in our DFT code, 127 runs (170 atoms): 118 to 1,572 s each on 16 vCPUs (AMD EPYC, Intel Xeon).", "HSE06 single point in our DFT code, 4 runs (170 atoms): 917 to 1,765 s each on 16 vCPUs (AMD EPYC, Intel Xeon)."]}